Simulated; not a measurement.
{"formula": "Ag2InAlO4", "space_group": "P-3m1", "property": "point defect", "of": {"defect": "O vacancy", "site": ["O", "2d", "1/3", "2/3", 0.094]}, "method": {"name": "r²SCAN supercell at one k-point, searched from several starting structures in PBEsol, corrected for its size, and set against HSE06's band edges", "program": "VASP 6.6.1, with our DFT code for the band edges and the permittivity, and pydefect 0.10.1 for the correction", "known_error": "Seven anion vacancies' levels were 0.6 eV from measured ones on average; formation energies were 0.5 eV off for Schottky and Frenkel pairs, nearly all in halides, and a like calculation of neutral oxygen vacancies was 0.8 eV off."}, "notes": ["The remaining notes are on the crystal's structure and ground state.", "r²SCAN puts Cu's and Ag's filled d levels too high, so such a compound's gap is typically 0.8 to 1.5 eV too narrow, and can close."], "caution": "Some of these results are doubtful; see the notes after them.", "structure": {"cell": {"a": 3.071, "c": 12.557}, "sites": [["Ag", "2d", "1/3", "2/3", 0.2604], ["In", "1a", 0, 0, 0], ["Al", "1b", 0, 0, 0.5], ["O", "2d", "1/3", "2/3", 0.094], ["O", "2d", "1/3", "2/3", 0.4279]], "relaxed_in": "r²SCAN", "starting_structure": "a calculated one from the Open Quantum Materials Database"}, "values": {"host_band_gap_eV": 2.04, "stable_charges": [1, 0], "further_charges_may_be_stable": true, "transition_levels": [{"charges": "+1/0", "above_valence_band_eV": 0.81, "below_conduction_band_eV": 1.24}], "formation_energy_with_fermi_level_at_valence_band_top_eV": {"+1": 1.79, "0": 2.6}, "formation_energy_with_fermi_level_in_mid_gap_eV": 2.6, "growth_for_these_energies": {"chemical_potentials_from_elements_at_0_K_eV": {"O": -0.69}, "in_equilibrium_with": ["the phases into which the crystal would decompose, in its place", "elemental Ag", "solid AgInO₂ from the Materials Project", "solid In₂O₃ from the Materials Project"]}, "unpaired_electrons": {"+1": 1, "0": 0}, "capture_of_a_carrier": {"charge_before": 1, "captures": "electron", "zero_phonon_line_eV": 1.24, "relaxation_energy_eV": 0.42, "mean_phonon_energy_meV": 39, "huang_rhys_factor": 11.0, "classical_barrier_to_nonradiative_capture_eV": 0.39, "emission_peak_if_radiative_eV": 0.82, "emission_width_at_300_K_eV": 0.38}}, "ground_state": {"method": "r²SCAN", "program": "our DFT code", "energy_above_hull_meV_per_atom": 96, "magnetic_order": "none"}, "notes_on_the_results": {"notes": ["Charges from +2 to 0 were calculated, in a supercell of 96 atoms whose images lie 10.6 Å apart. There, at one mean-value k-point, away from Γ, VASP relaxed six defect structures with PBEsol, and then, with r²SCAN, the best at each charge that the defect held. A relaxation stops, often at its first step in the second functional, once it is predicted to gain under 4 meV more in the first or 8 meV in the second, and that gain is counted. One that runs out of steps may have up to 50 meV left. The size correction (after Kumagai and Oba) uses a static permittivity of 7.8 to 10.8 by axis. Of two sites it is on the one that is lowest at a charge of +2, by 0.01 eV in PBEsol. Its other charges were started only there, and on another site its levels may differ.", "Aligned by the mean electrostatic potential, HSE06's valence-band top lies 0.69 eV below r²SCAN's, and its conduction-band bottom 0.20 eV above r²SCAN's, whose gap is 1.15 eV with the supercell's settings. Unless it is said below, a deep level stays put while those edges move, so its depth changes by that edge's shift.", "It isn't clear whether one of its orbitals shifts with a band edge from r²SCAN to HSE06, which leaves its level (+2/+1) unsettled.", "At a charge of +2, its nearest Ag (at first 2.09 Å away) moves about 0.05 Å inwards, and its 3 nearest In (at first 2.13 Å away) move about 0.15 Å outwards. At a charge of +1, with one unpaired electron, its nearest Ag (at first 2.09 Å away) moves about 0.2 Å inwards, and its 3 nearest In (at first 2.13 Å away) move about 0.05 Å outwards. At a charge of 0, its nearest Ag (at first 2.09 Å away) moves about 0.3 Å inwards, and its 3 nearest In (at first 2.13 Å away) move about 0.1 Å inwards.", "By these energies the crystal can't form from O₂ at 1000 K and 1 bar (−1.10 eV for O), so, of the growths that its competing phases allow, the one that needs the least of that gas is taken, whether or not it is the best. These energies put the crystal 96 meV per atom above its competing phases of other formulas, so it is taken as level with them, which narrows the chemical potentials' range or fixes them.", "At a charge of +1 the defect can capture an electron from the conduction-band bottom, which frees 1.24 eV. The atoms then move, by 2.9 amu^½ Å in mass-weighted distance, and give 0.42 eV to phonons, so the emission peaks at 0.82 eV. Of that relaxation, 0.15 eV is the correction for the cell's size, mostly for the ions' polarisation beyond it. The motion and its forces are only those within the cell. By the forces that set off that motion, the phonons' mean energy is 39 meV, and so the Huang–Rhys factor is 11. That makes the band 0.30 eV wide at half its height in the cold, and 0.38 eV at 300 K. The two states' parabolas cross 0.39 eV up, which is the classical barrier to capture without light. Any error in HSE06's gap passes into these energies. Stiff modes rule the phonons' mean energy, so the Huang–Rhys factor is a lower bound. In our tests in GaN, this method's emission peaks were 0.15 to 0.9 eV too low.", "No run was made at a negative charge, since the search stops where PBEsol shows no level of the defect's own for more electrons, so such a state isn't ruled out.", "The energy at a charge of +2 turns on whether one of its orbitals shifts with a band edge from r²SCAN to HSE06, so neither that nor its levels are settled. A separate search, for the crystal's doping limits, found this defect lower, with a formation energy at the valence-band top of 1.12 eV at a charge of +2, though perhaps on another site. So a stable charge or a level may be missing or wrong here. Whether a charge more positive than +1 is stable isn't known, since that turns on an energy that this method can't give.", "These numbers aren't settled, and are only for information. With the Fermi level at the valence-band top, the formation energy came out at 1.41 eV at a charge of +2. Counted from the valence-band top, the runs put the level (+2/+1) at 0.38 eV.", "No growth is in equilibrium with so unstable a crystal. Its own atoms' chemical potentials are on average 0.10 eV higher than those that are used, and one element's may be many times that, which would shift the formation energies, but not the levels."]}, "run_times": {"this_property": ["Our DFT code, r²SCAN single point (8 atoms, 144 k-points): 8 s on 4 vCPUs (Intel Xeon).", "Our DFT code, HSE06 single point with band energies (8 atoms, 225 k-points, bands at 2 k-points): 27 s on 16 vCPUs (AMD EPYC).", "Our DFT code, r²SCAN single point with band energies (8 atoms, 225 k-points, bands at 4 k-points): 9 s on 4 vCPUs (Intel Xeon).", "Our DFT code, r²SCAN DFPT Γ-point phonons, permittivity and Born charges with their ground state (8 atoms, 225 k-points, further k-points of its own for the field's response): 31 s on 16 vCPUs (AMD EPYC).", "pydefect, finite-size charge corrections, 7 runs: 2 to 3 s each on 4 vCPUs (Intel Xeon), summing to 17 s.", "Its runs, timed or not, include those on the perfect crystal, and any on an element, but not those behind its hull of competing phases."]}}